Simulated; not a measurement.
{"formula": "Ce2HSe2F", "space_group": "P-6m2", "property": "a calculation that gave no result", "of": {"calculation": "a calculation of effective masses"}, "method": {"name": "a calculation of effective masses, for the crystal as relaxed in r²SCAN", "program": "dft"}, "notes": ["The remaining notes are on the crystal's structure and ground state.", "r²SCAN leaves the 4f electron of trivalent Ce at the Fermi level, which can make an insulator a metal. A partly filled 4f shell has several states in r²SCAN, and a calculation can end in one that is up to 0.1 eV per atom above the lowest.", "Beside the open 4f shell of trivalent Ce, Eu or Yb, the gap in r²SCAN usually opens at the 4f levels, and was 4 to 8 times too narrow in our tests on five oxides.", "r²SCAN can choose the wrong magnetic order, or give one to a crystal that really has none."], "caution": "The crystal's structure or ground state is in some doubt; see the notes after the results.", "structure": {"cell": {"a": 4.132, "c": 8.084}, "sites": [["Ce", "1a", 0, 0, 0], ["Ce", "1d", "1/3", "2/3", 0.5], ["H", "1b", 0, 0, 0.5], ["Se", "2i", "2/3", "1/3", 0.2555], ["F", "1c", "1/3", "2/3", 0]], "relaxed_in": "r²SCAN", "starting_structure": "a calculated one from the Open Quantum Materials Database"}, "ground_state": {"method": "r²SCAN", "program": "dft", "energy_above_hull_meV_per_atom": 6, "magnetic_order": "ferromagnetic", "kind_of_order_is_decided_in_this_method": false}, "notes_on_the_results": {"notes": ["The electrons settled in another state when the bands were calculated.", "The remaining notes are on the crystal's structure and ground state.", "Relaxing the crystal in its magnetic order failed or led to another order, so its structure is not its own minimum.", "A distortion to a lower symmetry shifts atoms by up to 0.03 Å, which is averaged out in the structure that is given."]}, "run_times": {"this_calculation": ["r²SCAN single point with band energies, 7 runs (24 atoms, 180 k-points, spin-polarised): from 9.8 min to 35 min (both of those: bands at 1 k-point) on 16 vCPUs, summing to 2.1 h.", "r²SCAN single point with band energies (24 atoms, 180 k-points, bands at 1 k-point, spin-polarised): 21 min on 32 vCPUs (Intel Xeon).", "BoltzTraP2, band interpolation and Boltzmann transport (24 atoms, 25 bands, 205 irreducible k-points): 11 s on 4 vCPUs (Intel Xeon).", "Together these used 45 vCPU-hours."]}}